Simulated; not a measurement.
{"formula": "CsDyZnTe3", "space_group": "Cmcm", "property": "the gap in a hybrid whose share of exact exchange follows the crystal's screening", "method": {"name": "a dielectric-dependent hybrid, starting from the crystal as relaxed in r²SCAN+rVV10", "program": "dft", "run_in": "DD-r²SCANH", "in_general": "DD-r²SCANH is r²SCAN with a share 1/ε∞ of exact exchange at every range. Elements beyond Ni bring spin–orbit coupling, except beside some lanthanides. Zero-point motion, narrowing wide gaps by up to 1 eV, is omitted. Allowing for both, over 39 solids (Riemelmoser et al., 2026, Nat. Commun. 17, 8323) its mean error was 0.1 eV for gaps under 4.5 eV and 0.4 above. HSE06 rivals it only below 2 eV. The DFT code gives the permittivity and the levels, and our own scripts find the band edges among them.", "caveats": ["This hybrid has no fitted number, but its authors chose r²SCAN as its base by agreement with measured band gaps, and this crystal may have been among those compared.", "Our PAW files hold the 4f electrons of Dy in the core, as those of a trivalent ion, so its 4f moments and levels are left out unless a method treats that shell by name."]}, "notes": ["The 4f electrons of Dy are held in the core, so this is the gap between the other bands, and any 4f level inside it is missed. The hybrid's stated error wasn't measured on such crystals.", "The DFT code can't include spin–orbit coupling with that core, and with Te present the coupling may narrow the gap, by anything from next to nothing to some tenths of an eV or more."], "structure": {"cell": {"a": 4.376, "b": 16.74, "c": 11.604}, "sites": [["Cs", "4c", 0, 0.2556, 0.25], ["Dy", "4a", 0, 0, 0], ["Zn", "4c", 0, 0.5402, 0.25], ["Te", "4c", 0, 0.9419, 0.25], ["Te", "8f", 0, 0.377, 0.557]], "relaxed_in": "r²SCAN+rVV10", "starting_structure": "a measured one from the Crystallography Open Database"}, "values": {"band_gap_by_DD-r²SCANH_in_eV": 2.52, "excess_of_the_least_direct_gap_over_the_band_gap_by_DD-r²SCANH_in_eV": 0.03, "electronic_permittivity_by_r²SCAN": 6.13}, "notes_on_the_results": {"notes": ["The DFT code calculated the crystal as relaxed in r²SCAN+rVV10, with no atom moved, in the dielectric-dependent hybrid DD-r²SCANH, which here is r²SCAN with 16.3% exact exchange at every range.", "That share is the inverse of the electronic permittivity, which by perturbation theory in r²SCAN is 6.13, the mean of the principal values 4.80, 6.79 and 6.80.", "Band gap in DD-r²SCANH, without spin–orbit coupling: 2.52 eV, indirect, from Γ to the zone-boundary point k = (0, 1, 0). The least direct gap is 2.54 eV, at Γ. Here k is in the reciprocal axes of the conventional cell."]}, "run_times": {"this_calculation": ["r²SCAN DFPT permittivity and Born charges with their ground state (12 atoms, 48 k-points, 768-point k-mesh for the field's response in a reduced basis): 4.0 min on 16 vCPUs (AMD EPYC).", "r²SCAN-based global hybrid single point with band energies (12 atoms, 24 k-points, bands at 3 k-points): 2.0 min on 16 vCPUs (Intel Xeon).", "Together these used 96 vCPU-minutes."]}}